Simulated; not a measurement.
{"formula": "Cs2O2", "space_group": "Immm", "property": "point defect", "of": {"defect": "S on O's site"}, "method": {"name": "r²SCAN+rVV10 supercell at one k-point, searched from several starting structures in PBEsol, corrected for its size, and set against HSE06's band edges", "program": "VASP 6.6.1, with our DFT code for the band edges and the permittivity, and pydefect 0.10.1 for the correction"}, "notes": ["Charges from +2 to −2 were calculated, in a supercell of 48 atoms whose images lie 9.8 Å apart. There, at one mean-value k-point, away from Γ, VASP relaxed 16 defect structures with PBEsol, and then, with r²SCAN+rVV10, the best at each charge that the defect held. A relaxation stops, often at its first step in the second functional, once it is predicted to gain under 4 meV more in the first or 8 meV in the second, and that gain is counted. One that runs out of steps may have up to 50 meV left. The size correction (after Kumagai and Oba) uses a static permittivity of 6.7 to 7.4 by axis.", "An electron that might trap itself beside it wasn't sought. Only the nearest neighbours are listed, so longer bonds may be left out. HSE06 often makes so wide a gap too narrow, by a few tenths of an eV or, in the widest, by over 2 eV, so levels may lie further from one edge or both than is given, and one just inside the true gap may be missed. The edges' error also passes into the formation energies of charged states, and of those with a shallow or localised carrier.", "The remaining notes are on the crystal's structure and ground state.", "The gap in r²SCAN+rVV10 is typically 20 to 30% too narrow, by our tests."], "caution": "Some of these results are doubtful; see the notes after them.", "values": {"host_band_gap_eV": 3.22, "stable_charges": [0], "further_charges_may_be_stable": true, "transition_levels": [], "formation_energy_with_fermi_level_at_valence_band_top_eV": {"0": 6.17}, "formation_energy_with_fermi_level_in_mid_gap_eV": 6.17, "growth_for_these_energies": {"favours_the_defect": "most", "chemical_potentials_from_elements_at_0_K_eV": {"S": -7.22, "O": -1.31}, "in_equilibrium_with": ["solid Cs₂O from the Materials Project", "solid Cs₂SO₄ from the Materials Project"]}}, "structure": {"cell": {"a": 4.258, "b": 6.384, "c": 7.483}, "sites": [["Cs", "4i", 0, 0, 0.2517], ["O", "4g", 0, 0.383, 0]], "relaxed_in": "r²SCAN+rVV10", "starting_structure": "a measured one from the Crystallography Open Database"}, "ground_state": {"method": "r²SCAN+rVV10", "program": "our DFT code", "energy_above_hull_meV_per_atom": 0, "magnetic_order": "none"}, "notes_on_the_results": {"notes": ["Aligned by the mean electrostatic potential, HSE06's valence-band top lies 0.76 eV below r²SCAN+rVV10's, and its conduction-band bottom 0.39 eV above r²SCAN+rVV10's, whose gap is 2.08 eV with the supercell's settings. Unless it is said below, a deep level stays put while those edges move, so its depth changes by that edge's shift.", "At a charge of 0, it has 1 O at 1.68 Å, where O had 1 O at 1.49 Å. At a charge of −2, it has 6 Cs at 2.97 to 3.30 Å and 1 O at 3.33 Å, where O had 1 O at 1.49 Å and 6 Cs at 2.92 to 3.09 Å, and lies 1.1 Å off the site, and 2 Cs atoms have moved 0.7 Å away from the defect's site. At a charge of +1 the defect has the localised hole. It is shared by two O that were already bonded, and hold 45% of its orbital each. Their bond shortens from 1.51 to 1.37 Å. The first O's 6 bonds to Cs, of 2.90 to 3.10 Å, lengthen by between 0.07 and 0.15 Å.", "The following capture's numbers are only for information, and aren't settled, since the energy of one of its two charges isn't. At a charge of −2 the defect can capture a hole from the valence-band top, which frees 2.46 eV. The atoms then move, by 7.8 amu^½ Å in mass-weighted distance, and give 1.06 eV to phonons, so the emission peaks at 1.40 eV. Of that relaxation, 0.34 eV is the correction for the cell's size, mostly for the ions' polarisation beyond it. The motion and its forces are only those within the cell. By the forces that set off that motion, the phonons' mean energy is 20 meV, and so the Huang–Rhys factor is 54. That makes the band 0.34 eV wide at half its height in the cold, and 0.57 eV at 300 K. The two states' parabolas cross 0.46 eV up, which is the classical barrier to capture without light. Any error in HSE06's gap passes into these energies. This capture is at the level (−1/−2), 2.46 eV above the valence-band top and 0.76 eV below the conduction-band bottom. That isn't among the levels above, since the state at a charge of −1 misses being stable by 0.21 eV where it comes nearest. In that state, with one unpaired electron and 93% of the atoms' spin on one O and one S, it has 1 O at 2.54 Å and 2 Cs at 3.07 Å, where O had 1 O at 1.49 Å and 2 Cs at 3.09 Å, and lies 0.7 Å off the site.", "At a charge of −2, but for the move of the conduction-band bottom to HSE06's, electrons are bound hardly more deeply than in the perfect crystal, if at all, and may lie on the host. So that charge isn't counted. A hole traps itself beside it by 0.47 eV, and in the perfect crystal by 0.45 eV, so the defect hardly binds it, and the energy and levels at a charge of +1 aren't counted. Whether a charge more negative than 0 is stable isn't known, since that turns on an energy that this method can't give.", "These numbers aren't settled, and are only for information. With the Fermi level at the valence-band top, the formation energy came out at 5.71 eV at a charge of +1, 9.05 eV at −1 and 11.52 eV at −2. A localised carrier's energy is from an orbital of the distorted cell without it, and moves with its band edge from r²SCAN to HSE06. Counted from the valence-band top, the runs put the level (+1/0) at 0.47 eV and the level (0/−2) at 2.67 eV.", "O₂ is taken as no richer than at 1000 K and 1 bar, and all else is at 0 K. The supercell's shape and volume were held, and the strain around this S reaches its images, so the formation energies may be too high or too low."], "on_the_method": {"known_error": "This sort of defect wasn't checked systematically, but donors' levels deeper than 0.1 eV were 0.4 eV from measured ones on average, and anion vacancies' 0.6 eV; formation energies were 0.5 eV off for Schottky and Frenkel pairs, nearly all in halides, and a like calculation of neutral oxygen vacancies was 0.8 eV off."}}, "run_times": {"this_property": ["Our DFT code, r²SCAN single point, 2 runs (4 atoms): 4 s (96 k-points) and 6 s (360 k-points) on 4 vCPUs (AMD EPYC).", "Our DFT code, r²SCAN single point with band energies, 3 runs (4 atoms, 96 k-points): from 4 s (bands at 15 k-points) to 7 s (bands at 126 k-points) on 4 vCPUs (AMD EPYC), summing to 15 s.", "Our DFT code, HSE06 single point with band energies (4 atoms, 108 k-points, bands at 2 k-points): 27 s on 16 vCPUs (Intel Xeon).", "Our DFT code, r²SCAN single point with band energies (4 atoms, 192 k-points, bands at 4 k-points): 3 s on 4 vCPUs (AMD EPYC 9R45).", "Our DFT code, r²SCAN DFPT Γ-point phonons, permittivity and Born charges with their ground state (4 atoms, 160 k-points, further k-points of its own for the field's response): 28 s on 4 vCPUs (Intel Xeon 6975P-C).", "pydefect, finite-size charge corrections, 23 runs: 1 to 4 s each on 4 vCPUs (AMD EPYC), summing to 54 s.", "Its runs, timed or not, include those on the perfect crystal, and any on an element, but not those behind its hull of competing phases."]}}